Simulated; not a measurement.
{"formula": "Sb2Si3O9", "space_group": "P6_3/m", "property": "spin–orbit splittings at the band edges", "method": {"name": "r²SCAN with spin–orbit coupling", "program": "dft", "known_error": "In our tests on 11 semiconductors with no atom heavier than tellurium, r²SCAN's split-off energies were typically 5% under the measured ones (in Carrier and Wei, arXiv:cond-mat/0403409), while its gaps are usually too narrow, and its spin splittings have had only one test against measurement (Sakano et al., arXiv:1205.3005)."}, "notes": ["The bands, and so the gap, were made self-consistent with spin–orbit coupling, with no atom moved.", "The crystal has an inversion, which with time reversal keeps every level twofold, so no band's spins are split.", "The remaining notes are on the crystal's structure and ground state.", "The gap in r²SCAN+rVV10 is typically 20 to 30% too narrow, by our tests."], "structure": {"cell": {"a": 6.879, "c": 9.147}, "sites": [["Sb", "4f", "1/3", "2/3", 0.0188], ["Si", "6h", 0.2799, 0.0753, 0.25], ["O", "6h", 0.0656, 0.8189, 0.25], ["O", "12i", 0.0995, 0.678, 0.6038]], "relaxed_in": "r²SCAN+rVV10", "starting_structure": "a calculated one from the Materials Project"}, "values": {"r²SCAN_gap_without_the_coupling_eV": 4.7, "r²SCAN_gap_with_the_coupling_eV": 4.66, "valence_top_at": "Γ", "conduction_bottom_at": "K", "valence_spin_splitting_meV": 0, "valence_spin_splitting_coefficient_α_eV_Å": 0, "conduction_spin_splitting_meV": 0, "conduction_spin_splitting_coefficient_α_eV_Å": 0}, "ground_state": {"method": "r²SCAN+rVV10", "program": "dft", "energy_above_hull_meV_per_atom": 0, "magnetic_order": "none"}, "notes_on_the_results": {"notes": ["Without the coupling, neither edge is a threefold level that lies clear of the other bands, so no split-off energy is given."]}, "run_times": {"this_property": ["r²SCAN single point (28 atoms, 48 k-points): 10 s on 4 vCPUs (AMD EPYC).", "r²SCAN single point (28 atoms, 144 k-points): 10 s on 16 vCPUs (AMD EPYC).", "r²SCAN single point with band energies, 3 runs (28 atoms, 48 k-points): from 8 s (bands at 22 k-points) to 9 s (bands at 39 k-points) on 16 vCPUs (AMD EPYC), summing to 25 s.", "r²SCAN+SOC single point with band energies (28 atoms, 48 k-points, with a search for the band edges over many further k-points): 23 s on 16 vCPUs (AMD EPYC).", "Together these used 16 vCPU-minutes."]}}